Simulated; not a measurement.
{"formula": "Pd2ZrAl", "space_group": "Fm-3m", "property": "relaxed structure and ground state", "method": {"name": "BEEF-vdW", "program": "VASP 6.6.1", "in_general": "The crystal is relaxed with density functional theory in VASP, a plane-wave PAW code, using BEEF-vdW, a nonlocal van der Waals functional that was trained on molecules, solids and surfaces, with spin. DFT starts from a learned potential's guess (PET-MAD or PET-OMat) where that lies near the starting structure, and from the starting structure too where the guess goes far. A few collinear magnetic orders are tried wherever a moment survives, and the relaxation keeps the starting symmetry unless such an order lowers it. All this is at 0 K, for perfectly ordered crystals, without zero-point energy, spin–orbit coupling or a Hubbard U. VASP gives the energies, forces and stresses, and our own optimiser moves the atoms and the cell, with the stress corrected for the finite cutoff."}, "structure": {"cell": {"a": 6.488}, "sites": [["Pd", "8c", 0.25, 0.25, 0.25], ["Zr", "4a", 0, 0, 0], ["Al", "4b", 0.5, 0.5, 0.5]], "relaxed_in": "BEEF-vdW", "starting_structure": "a calculated one from the Materials Project", "before_relaxation": {"space_group": "Fm-3m", "cell": {"a": 6.425}, "sites": [["Pd", "8c", 0.25, 0.25, 0.25], ["Zr", "4a", 0, 0, 0], ["Al", "4b", 0.5, 0.5, 0.5]]}}, "values": {"volume_Å3_per_atom": 17.07, "density_g_per_cm3": 8.05, "formation_energy_eV_per_atom": -0.774, "band_gap_eV": 0.0, "magnetic_order": "none"}, "notes_on_the_results": {"notes": ["Relaxed Pd₂ZrAl: space group Fm-3m, 4 atoms in the primitive cell, 17.07 Å³ per atom, 8.05 g/cm³", "Neighbours: Pd has 4 Al at 2.81 Å, 4 Zr at 2.81 Å and 6 Pd at 3.24 Å. Zr has 8 Pd at 2.81 Å and 6 Al at 3.24 Å. Al has 8 Pd at 2.81 Å and 6 Zr at 3.24 Å.", "Formation energy: −0.774 eV per atom, from fcc Pd (space group Fm-3m, ferromagnetic in BEEF-vdW, unlike the real metal), hcp Zr (space group P6_3/mmc) and fcc Al (space group Fm-3m).", "Magnetism: no moments. No lower state came from starting with parallel spins.", "Band gap (BEEF-vdW): none, so it is a metal. The density of states at the Fermi level, averaged over about 0.1 eV, is 0.73 per eV per atom."]}, "run_times": {"this_calculation": ["VASP, BEEF-vdW single point, 3 runs (4 atoms, light settings): from 15 s (7×7×7 k-mesh) to 39 s (7×7×7 k-mesh, spin-polarised) on 16 vCPUs, summing to 73 s.", "The learned potential PET-OMat, finite-difference Hessian to precondition DFT's relaxation, 2 runs (4 atoms): 9 to 10 s each on 4 vCPUs (Intel Xeon).", "VASP, BEEF-vdW relaxation, 2 runs (4 atoms, 3 steps): 47 s (7×7×7 k-mesh) and 1.7 min (12×12×12 k-mesh) on 16 vCPUs (Intel Xeon).", "VASP, BEEF-vdW single point with band energies (4 atoms, 9×9×9 k-mesh, bands at 72 k-points): 35 s on 16 vCPUs (Intel Xeon).", "Together these used 70 vCPU-minutes."]}}